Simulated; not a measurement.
{"formula": "RaCuAmS3", "space_group": "Cmcm", "property": "orbital make-up of the electronic states", "method": {"name": "r²SCAN, with Löwdin's projections of the states", "program": "our DFT code", "known_error": "In our tests on 61 crystals, our DFT code and VASP agreed within 0.05 eV on a centre and 1 point on a share nine times in ten, but another choice of orbitals often changes a share by 10 to 60% of itself, and typically moves a centre by 0.1 eV, or by 0.3 for an early metal's d and 0.7 for a metal's p."}, "notes": ["Our DFT code projects the states on free atoms' orbitals, made orthogonal by Löwdin's method, and our own script averages over energy, so counts and shares are approximate.", "A shell's centre is the mean energy of the middle 80% of its filled states, over all its element's atoms, and its marks are the means around their 10% and 90% points. Its count includes its share of the bonds, so a formally empty shell has one too.", "Energies are from the Fermi level, and states are counted down to −12 eV, or −17 for Am 6d and S 3p. A shell may have gaps between its marks, so its centre is a mean and needn't be a level. Weight in a distant band can pull a mark far out, and the centre too.", "In reality the 5f states of Am are much changed by spin–orbit coupling and by correlation, which are left out, so their figures are only a rough guide.", "Densities of states are of both spins, and are converged to about 5%, except beside narrow peaks and in dips. Those at the Fermi level are averaged over about 0.1 eV, so beside a steep edge they take in its tail.", "The rest of the states lies in shells that aren't named, such as most elements' outer s, or in no orbital, as between the atoms. Most metals' empty p shells aren't projected on, so their neighbours' counts and shares take in part of that weight.", "The empty d shell of Ra is projected on for the shares, and not for the counts.", "The d shells of Ra and Am are wide enough to take in part of the neighbours' states, so their weight in the filled states and at the Fermi level can be too high.", "The remaining notes are on the crystal's structure and ground state.", "Nearly all the compounds of Am and Ra from which the hull is built are copies of like elements' compounds, so a missing competing phase is likelier than usual.", "A partly filled 5f shell has several states in r²SCAN, and a calculation can end in one that is up to 0.1 eV per atom above the lowest, with another gap and another ranking of the magnetic orders. In our tests against measurement, r²SCAN bound trivalent americium too weakly, by about 0.8 eV for each Am atom, and tetravalent by 0.4. So it can make americium divalent where it really isn't.", "The ground state's moments on americium are the spins alone, without the orbital moments that spin–orbit coupling brings. In trivalent americium, the usual kind, the orbital moment cancels the spin, so americium may really have no moment.", "r²SCAN puts the filled 5f levels of americium too high and the empty ones too low, which can close a gap, and then makes its magnetic order unreliable.", "r²SCAN can give a metal moments that are too large, or that the real one lacks, and can choose the wrong order."], "caution": "The crystal's structure or ground state is in some doubt; see the notes after the results.", "structure": {"cell": {"a": 4.111, "b": 13.777, "c": 10.508}, "sites": [["Ra", "4c", 0, 0.2581, 0.25], ["Cu", "4c", 0, 0.5357, 0.25], ["Am", "4a", 0, 0, 0], ["S", "4c", 0, 0.9431, 0.25], ["S", "8f", 0, 0.3691, 0.5672]], "relaxed_in": "r²SCAN", "starting_structure": "a guess, made by putting other elements into another crystal's structure, with its cell estimated from like compounds, by learned potentials and a fit to DFT's volumes"}, "values": {"filled_shells": {"Cu 3d": {"electrons_per_atom": 9.7, "centre_eV": -2.22, "lower_mark_eV": -3.7, "upper_mark_eV": -1.0}, "Am 6d": {"electrons_per_atom": 2.1, "centre_eV": null, "lower_mark_eV": null, "upper_mark_eV": -1.5}, "Am 5f": {"electrons_per_atom": 6.4, "centre_eV": -0.81, "lower_mark_eV": -1.9, "upper_mark_eV": -0.3}, "S 3p": {"electrons_per_atom": 4.9, "centre_eV": -3.08, "lower_mark_eV": -4.6, "upper_mark_eV": -1.2}}, "states_at_the_fermi_level_per_eV_per_atom": 0.44, "mean_states_per_eV_per_atom_in_ranges_from_the_fermi_level": {"−1.5 to 0 eV": 1.18, "−0.3 to 0 eV": 0.49, "0 to 0.3 eV": 0.42, "0 to 1.5 eV": 0.12}, "shares_at_the_fermi_level_percent": {"Am 5f": 69, "S 3p": 20, "Cu 3d": 4, "Am 6d": 2, "Ra 6d": 2, "the rest": 3}, "states_at_the_fermi_level_per_eV_per_atom_of_its_element": {"Ra 6d": 0.047, "Cu 3d": 0.1, "Am 6d": 0.055, "Am 5f": 1.83, "S 3p": 0.18}}, "ground_state": {"method": "r²SCAN", "program": "our DFT code", "energy_above_hull_meV_per_atom": 0, "magnetic_order": "ferromagnetic", "kind_of_order_is_decided_in_this_method": false}, "notes_on_the_results": {"notes": ["Part of Am 6d lies far down, among the s bands, which pull its lower mark down to −13.1 eV, and can pull its centre too, which comes out at −5.27 eV, so neither is given as a value.", "Within 1.5 eV of the Fermi level the density of states, per eV and atom and averaged over about 0.1 eV, is highest (1.96) at −0.70 eV. It stays above half of that from −2.03 to −0.48 eV, which reaches beyond those 1.5 eV. Unaveraged, it is under 0.002, as in a gap or a very light band, from about +0.68 to +1.13 eV.", "The remaining notes are on the crystal's structure and ground state.", "The magnetic order is undecided, since the lowest states are too close to rank with confidence.", "Spin–orbit coupling takes the ground state's density of states at the Fermi level from 0.44 to 0.57 per eV per atom."]}, "run_times": {"this_property": ["Our DFT code, r²SCAN single point with density of states, 2 runs (12 atoms, 324 k-points, 2,023-point k-mesh for the density of states, spin-polarised): 4.7 to 4.8 min each on 16 vCPUs (Intel Xeon).", "Of these, the runs added for the analysis of the shells (methods run: r²SCAN) used 77 vCPU-minutes.", "Of these, the runs added for the analysis of the Fermi level (methods run: r²SCAN) used 76 vCPU-minutes.", "A calculation may also rest on runs that weren't added for it."]}}